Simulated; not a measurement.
{"formula": "LaZrS3", "space_group": "Pnma", "property": "band gap", "method": {"name": "HSE06, without phonons or spin–orbit coupling", "program": "dft", "known_error": "In our tests HSE06 left no gap in two magnets that are measured to have one of about 1 eV or more."}, "notes": ["The calculation keeps the crystal's symmetry, so it could miss a gap that needs orbitals or charges to order, or atoms to pair."], "caution": "The crystal's structure or ground state is in some doubt; see the notes after the results.", "values": {"band_gap_eV": 0.0, "sizes_of_the_largest_moments_within_atomic_spheres_μB": {"Zr": 0.24}}, "structure": {"cell": {"a": 8.286, "b": 3.864, "c": 13.597}, "sites": [["La", "4c", 0.0769, 0.25, 0.173], ["Zr", "4c", 0.343, 0.25, 0.9484], ["S", "4c", 0.196, 0.25, 0.7837], ["S", "4c", 0.3416, 0.25, 0.5139], ["S", "4c", 0.475, 0.25, 0.1164]], "relaxed_in": "r²SCAN", "starting_structure": "a calculated one from the Alexandria database"}, "ground_state": {"method": "r²SCAN", "program": "dft", "energy_above_hull_meV_per_atom": 53, "band_gap_eV": 0.0, "magnetic_order": "antiferromagnetic"}, "notes_on_the_results": {"notes": ["The valence and conduction bands overlap, by at least 0.43 eV.", "The remaining notes are on the crystal's structure and ground state.", "DFT often gives a metal weak moments that the real one lacks, so this one's may not be real."]}, "run_times": {"this_property": ["HSE06 single point with band energies (20 atoms, 32 k-points, bands at 10 k-points, spin-polarised): 4.2 min on 32 vCPUs (Intel Xeon)."]}}